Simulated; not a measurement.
{"formula": "RbLaPuCl6", "space_group": "P-31c", "property": "relaxed structure and formation energy", "method": {"name": "r²SCAN+U (U = 1 eV on Pu)", "program": "dft", "known_error": "On 18 oxides and halides of Np and Pu in our tests, each left out of the fit of its elements' energies, it missed measured formation enthalpies by 0.04 eV per atom on average, but, partly against estimated enthalpies, it put some halides 0.05 to 0.27 too low."}, "notes": ["A learned potential took the relaxation's first steps, and DFT finished it. No distortion of lower symmetry was looked for, except any that an order of spins or orbitals brings, so the crystal may be unstable against one.", "The values with spin–orbit coupling rest on a further run, with no atom moved and the spins started along c. All the others leave it out.", "The hull is built from a list of measured and predicted phases of these elements, in the same method. Most of those were relaxed by a learned potential and then loosely by DFT, which in a few left the potential's cell as it was.", "The energies of the metals with a U, and of O₂, F₂ and Cl₂, each have a shift that is fitted to measured formation enthalpies.", "The density takes Pu's mass number as 244.", "The formation energy is relative to bcc Rb, double hcp La, Pu's fitted energy and Cl₂'s fitted energy.", "Our list of phases has no other structure of this formula, so none was compared.", "The moments on plutonium are the spins alone, without the orbital moment, which opposes the spin and is usually as large or larger. The real moments on plutonium, and their order, may be quite different, or they may vanish. With five 5f electrons plutonium's real moment is about 1 μB at most, and with six it is zero, so a larger spin here doesn't mean a larger real moment.", "Plutonium has no stable isotope, so this crystal is radioactive.", "Its two gaps alone don't show whether spin–orbit coupling has inverted the bands.", "The formation energy isn't corrected for spin–orbit coupling.", "In our tests on NpO₂ and PuO₂, the gap in r²SCAN+U was 0.9 to 1.4 eV too narrow (against the measured gaps in McCleskey et al., J. Appl. Phys. 113, 013515, 2013).", "With spin–orbit coupling a gap in r²SCAN+U is usually too narrow, unless the bands are inverted, so it needn't be nearer the real one than the gap without.", "r²SCAN+U can choose the wrong magnetic order, or give one to a crystal that really has none."], "caution": "Some of these results are doubtful; see the notes after them.", "structure": {"cell": {"a": 7.487, "c": 13.605}, "sites": [["Rb", "2b", 0, 0, 0], ["La", "2c", "1/3", "2/3", 0.25], ["Pu", "2d", "2/3", "1/3", 0.25], ["Cl", "12i", 0.0055, 0.3705, 0.136]], "relaxed_in": "r²SCAN+U (U = 1 eV on Pu)", "before_relaxation": {"source": "a calculated one from the Alexandria database", "space_group": "P-31c", "cell": {"a": 7.411, "c": 14.273}, "sites": [["Rb", "2b", 0, 0, 0], ["La", "2c", "1/3", "2/3", 0.25], ["Pu", "2d", "2/3", "1/3", 0.25], ["Cl", "12i", 0.0005, 0.3692, 0.1395]]}}, "values": {"formation_energy_eV_per_atom": -2.463, "energy_above_hull_meV_per_atom": 49, "band_gap_eV": 0.71, "gap_is_direct": true, "least_direct_gap_eV": 0.71, "density_g_per_cm3": 3.43, "volume_Å3_per_atom": 36.69, "magnetic_order": "ferromagnetic", "kind_of_order_is_decided_in_this_method": false, "net_moment_μB_per_formula_unit": 6.0, "band_gap_with_spin_orbit_eV": 0.43, "dimensions_of_bonding": 3, "is_polar": false, "nearest_neighbours_Å": {"La–Cl": 2.81, "Pu–Cl": 2.87, "Rb–Cl": 3.32}, "neighbours": {"Rb": "6 Cl at 3.32 Å [RbCl₆ octahedron]", "La": "6 Cl at 2.81 Å [LaCl₆ octahedron, angles 82 to 94°]", "Pu": "6 Cl at 2.87 Å [PuCl₆ octahedron, angles 80 to 94°]", "Cl": "1 La at 2.81 Å, 1 Pu at 2.87 Å and 1 Rb at 3.32 Å"}, "lowest_mixture_of_other_formulas": [{"formula": "Rb2LaCl5", "space_group": "Pnma", "share_of_atoms": 0.444, "formation_energy_eV_per_atom": -2.549, "structure_is_from": "the Materials Project"}, {"formula": "Pu2Cl5", "space_group": "C2/c", "share_of_atoms": 0.311, "formation_energy_eV_per_atom": -2.451, "structure_is_from": "OQMD"}, {"formula": "LaCl3", "space_group": "P6_3/m", "share_of_atoms": 0.222, "formation_energy_eV_per_atom": -2.776, "structure_is_from": "the Materials Project"}, {"formula": "Pu", "share_of_atoms": 0.022}], "energy_above_that_mixture_meV_per_atom": 49}, "notes_on_the_results": {"notes": ["Through its 6 Cl, La shares edges with 3 Pu. Through its 6 Cl, Pu shares edges with 3 La. That count leaves out Rb.", "The lowest calculated mixture of competing phases rests on the fitted energy of Pu, with which that metal's compounds can be off by 1 eV for each of its atoms. Alloys and other metal-rich compounds of Pu are left out in r²SCAN+U, and one of them might lower the mixture.", "The magnetic order is undecided, since the lowest states are too close to rank with confidence. The spins lie 7.5 Å or more apart and hardly couple, so they would be paramagnetic at all but the lowest temperatures.", "Occupations of the f shells' natural orbitals, out of 1 for each spin, with U = 1 eV on Pu: Pu, majority 0.99 × 3, 0.98, 0.95 × 2, 0.03 and minority 0.02, 0.01 × 5, 0.00. These 5f orbitals are found without spin–orbit coupling, which would mix them, so the real states are combinations of them.", "The electrons with a U may settle in several states, and this is the lowest that a search found in this cell.", "The band gap is direct, at M. Both edges of the gap belong to the majority spin."]}, "run_times": {"relaxation_and_ground_state": ["The learned potential PET-OMat, first guess at the structure, which DFT may not use (18 atoms): 10 s on 4 vCPUs (Intel Xeon).", "r²SCAN+U single point, 4 runs (18 atoms, spin-polarised): from 28 s (12 k-points, light settings) to 2.4 min (32 k-points) on 4 vCPUs (Intel Xeon), summing to 5.1 min.", "r²SCAN+U single point, 8 runs (spin-polarised): from 40 s (18 atoms, 48 k-points, light settings) to 2.0 min (36 atoms, 32 k-points, light settings) on 16 vCPUs (Intel Xeon), summing to 9.8 min.", "r²SCAN+U search for the lowest filling of the orbitals, 2 runs (18 atoms, spin-polarised, light settings): 25 s (4 k-points) and 46 s (2×2×2 k-mesh) on 4 vCPUs (Intel Xeon).", "r²SCAN+U relaxation, 3 runs (18 atoms, spin-polarised): from 84 s (75 k-points, 2 steps) to 4.1 min (32 k-points, 11 steps) on 16 vCPUs (Intel Xeon), summing to 7.7 min.", "r²SCAN+U single point with band energies, 3 runs (18 atoms, spin-polarised): from 36 s (32 k-points, bands at 11 k-points) to 58 s (75 k-points, bands at 40 k-points) on 16 vCPUs, summing to 2.4 min.", "r²SCAN+U+SOC single point with band energies, 2 runs (18 atoms, 32 k-points): 5.0 min (bands at 11 k-points) and 20 min (with a search for the band edges over many further k-points) on 16 vCPUs (Intel Xeon).", "Together these used 12 vCPU-hours."]}}